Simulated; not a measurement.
{"property": "adsorption energy beyond DFT", "adsorbate": "H2S", "adsorbate_name": "hydrogen sulfide", "adsorbate_formula": "H2S", "surface": "bare monoclinic HfO₂(001)", "series": ["Adsorption of the hydrides of Si, P, S and Cl on bare monoclinic HfO₂(001), changing the element", "Adsorption of H2S on bare HfO₂, changing its form and face", "Adsorption of H2S on monoclinic HfO₂(001), changing how the surface is ended"], "definition": "The energy of the slab with one adsorbate, less those of the relaxed clean slab and the free adsorbate, so that a negative one means binding. It has no zero-point, thermal or spin–orbit term.", "slab": "The slab was cut from the bulk crystal, with 4 trilayers, of which the lowest is held. Its back is bare and relaxed. Its cell has 64 O and 32 Hf, and one adsorbate on one side, which is 0.95 per nm².", "structures": "A value beyond DFT is from single points on r²SCAN+rVV10's lattice and structures, and not at its own minimum. The structure with the adsorbate is the lowest found in which it stays whole, from poses that learned potentials proposed. Its S is bonded to 1 Hf of the surface. It donates 1 hydrogen bond.", "methods": {"RPA": "Exact exchange and the RPA's correlation on PBEsol's orbitals, with PAW, cutoffs of 570 eV for the orbitals and 200 eV for the response, and the DFT code's own corrections for that cutoff and for the mesh. It takes the whole slab, without spin, in a cell 22 Å high, with the Γ point, and the free adsorbate in a box. rSE adds renormalised single excitations.", "the functionals": "Plane-wave PAW DFT, with a dipole correction and Gaussian smearing of 0.01 eV, extrapolated to none. r²SCAN+rVV10 relaxed the slabs at a cutoff of 570 eV with the Γ point. rev-vdW-DF2, RPBE-D3, HSE06-D3 and ωB97M-V are self-consistent single points on those structures, at 510 eV (570 for ωB97M-V). D3 is the dftd3 library's, with zero damping for RPBE and Becke–Johnson damping for HSE06. The free adsorbate is in a box, at Γ. The DFT code's cutoffs are the middle of a smooth edge, and its single points have its search for lower electronic states. The slab's runs have no spin, and that with the adsorbate was tested for a magnetic state."}, "known_errors": {"beyond DFT": "This sort of face and adsorbate is unchecked against measurements. Against 13 measured energies of small molecules on bare TiO₂, RPA+rSE erred by 0.23 eV (29%) on average, nearly all by binding too strongly, which missed our marks; RPA erred by 0.06 eV (8%) on average, which met our marks; r²SCAN+rVV10 erred by 0.14 eV (18%) in the same cases. rSE can overshoot in bonds to a metal with an empty d shell. In 76 adsorptions on covalent faces, mostly weak ones (with a median of 0.4 eV), correcting a cluster to CCSD(T) moved RPA+rSE by 0.03 eV (6%) on average, and the RPA alone lay 0.09 eV (17%) from the result. In tests of convergence alone, a finer mesh or a higher response cutoff moved the RPA by 0.01 eV (1%) on average.", "the functionals": "Against 25 measured energies of small molecules on bare MgO, TiO₂ and ZnO, r²SCAN+rVV10 passed our check. It missed them by 0.12 eV on average (20% of their mean), always binding too strongly, and changes between like cases by 0.08 eV (23%). The other methods' errors in the energies were 9% in rev-vdW-DF2, 17% in RPBE-D3, 24% in HSE06-D3 and 19% in ωB97M-V. None of those adsorbates had S, so this case counts as unchecked. In 76 adsorptions of molecules on silicon and, less often, its oxide and nitride, mostly weak ones, the mean differences from our values corrected to CCSD(T) were 8% (0.05 eV) for r²SCAN+rVV10, 10% for rev-vdW-DF2, 12% for ωB97M-V, 15% for RPBE-D3 and 17% for HSE06-D3. In 70 random cases, two searches that were at least as thorough as this one differed by over 0.05 eV in five (by up to 1.2 eV, or about 50%), and in a sixth only one of them found a minimum with the molecule whole. So a lower structure is missed in a few per cent or more. In 25 cases, 1.3 to 2 times the area moved the energy by 0.02 eV on average (1%), and 0.19 at most. In 27 cases on nine crystalline faces, a slab half as thick again moved it by 0.01 eV on average (1%) and 0.08 at most, but on rutile TiO₂(110) the thickness moved it by up to 0.3 eV (12%)."}, "notes": ["The energies here count from a higher, metastable form.", "In r²SCAN+rVV10 the search also met a lower product of a reaction, so the whole adsorbate is at best metastable."], "adsorption_energy_eV": {"RPA+rSE": -1.07, "RPA": -0.89, "r²SCAN+rVV10": -1.07, "rev-vdW-DF2": -0.92, "RPBE-D3": -0.79, "HSE06-D3": -1.1, "ωB97M-V": -1.0}, "agreement": "All the methods agree on the sign.", "parts_of_RPA+rSE_eV": {"without_correlation": 0.05, "RPA_correlation": -0.94, "single_excitations": -0.18}, "structure": {"about": "In Å, from the slab's nearest atom, with z along the outward normal.", "cell_ang": [[10.179, 0.0, 0.0], [0.0, 10.368, 0.0], [0.0, 0.0, 27.0]], "adsorbate": ["S 0.47 2.74 1.53", "H 0.42 1.41 1.19", "H -0.87 2.90 1.46"], "nearest_atoms_of_the_slab": ["O 0.00 0.00 0.00", "O -2.36 2.66 -0.29", "Hf 1.21 3.91 -0.84", "Hf -1.15 1.32 -1.14", "O 0.00 5.30 -0.03", "O 2.86 2.67 -0.35", "O 0.43 2.40 -2.01", "Hf 1.24 -1.27 -0.93", "O 2.48 0.02 -1.69", "Hf -3.89 3.94 -0.93"]}, "run_times": ["the RPA on PBEsol's orbitals, in the DFT code (99 atoms): 47 s on one H100.", "the RPA on PBEsol's orbitals, in the DFT code, 2 runs (3 to 96 atoms): 19 to 39 s each on one H200."]}